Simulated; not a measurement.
{"formula": "ZrSiS", "space_group": "P4/nmm", "property": "vacancy", "of": {"defect": "S vacancy", "charge": 0}, "method": {"name": "r²SCAN supercell, relaxed in a fixed cell", "program": "dft", "known_error": "In 25 pure metals the vacancy's energy was 0.3 eV from the measured one on average and up to 1.1 eV off; no alloy or metallic compound was checked, and of magnetic compounds only two oxides, whose O vacancies were 0.3 and 0.9 eV too high."}, "notes": ["It is in a supercell of 48 atoms that repeats every 10.0 Å.", "In the compound the chemical potential of S is at most its element's, and wherever it is lower, the vacancy costs less by as much."], "structure": {"origin_choice": 2, "cell": {"a": 3.549, "c": 8.146}, "sites": [["Zr", "2c", 0.25, 0.25, 0.2684], ["Si", "2a", 0.75, 0.25, 0], ["S", "2c", 0.25, 0.25, 0.6228]], "relaxed_in": "r²SCAN", "starting_structure": "a measured one from the Crystallography Open Database"}, "values": {"formation_energy_with_its_atom_put_in_its_element_eV": 3.81, "the_same_with_no_atom_moved_eV": 3.92, "element_as": "orthorhombic S₈ (space group Fddd)", "change_of_net_moment_muB": 0.0}, "ground_state": {"method": "r²SCAN", "program": "dft", "energy_above_hull_meV_per_atom": 0, "magnetic_order": "none"}, "notes_on_the_results": {"notes": ["Relaxing moves the nearest atoms: 5 Zr by 0.02 Å outwards on average.", "A learned potential (PET-OMat) gave DFT its first guess, and found no other low minimum by pushing the atoms around this vacancy."]}, "run_times": {"this_property": ["The learned potential PET-OMat, relaxations of a supercell with a vacancy (47 atoms, 1 defect position): 26 s on 16 vCPUs (AMD EPYC).", "r²SCAN relaxation in a fixed cell, 2 runs (3×3×3 k-mesh, 4 steps): 16 s (48 atoms) and 17 s (47 atoms) on 16 vCPUs (AMD EPYC).", "r²SCAN single point, 3 runs (47 atoms): from 23 s (3×3×3 k-mesh, spin-polarised) to 44 s (200 k-points) on 16 vCPUs (AMD EPYC), summing to 96 s.", "r²SCAN single point, 3 runs: from 7 s (6 atoms, 216 k-points) to 32 s (47 atoms, 3×3×3 k-mesh) on 4 vCPUs (AMD EPYC), summing to 52 s.", "Together these used 45 vCPU-minutes.", "Its runs, timed or not, include those on the perfect crystal, but not any shared ones behind its element's energy."]}}